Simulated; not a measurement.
{"formula": "Ba2BiUSe6", "space_group": "P2_1/c", "property": "electric field gradients and quadrupole couplings", "method": {"name": "r²SCAN+rVV10", "program": "dft", "known_error": "In our tests on 74 crystals, none a known magnet or with a U, 83 quadrupole couplings lay typically 10% from the measured ones, but small ones can be far off, and in four salts with nearly degenerate d orbitals Fe's Mössbauer splittings were mostly 1.6 to 3 times too large."}, "notes": ["The gradients are for atoms at rest. Vzz is the tensor's principal value of largest size. A coupling is the size of eQVzz/h, for the isotope's tabulated quadrupole moment Q (Stone, IAEA, INDC(NDS)-0833, 2021, and for Bi arXiv:2503.19488). A site's number counts its element's sites in the structure's order. The gradients are calculated with harder PAW data than usual, which can change the gradients at elements other than Bi by about a tenth.", "Spin–orbit coupling is left out, which can move the gradients at and beside Bi and U. In our tests it moved some heavy elements' by next to nothing, and Bi's in Bi₂Se₃ by over half.", "The gradients are those of the magnetic state, whose order, uneven filling of the orbitals or slight distortion can give a site a gradient or an asymmetry that the structure's symmetry forbids. Where it makes a site's atoms differ, the largest is given. An NQR line leaves out the hyperfine field of that order, which would split it.", "The remaining notes are on the crystal's structure and ground state.", "A partly filled 5f shell has several states in r²SCAN, and a calculation can end in one that is up to 0.1 eV per atom above the lowest, with another gap and another ranking of the magnetic orders.", "The ground state's moments on uranium are the spins alone, without the orbital moments that spin–orbit coupling brings. The real moments on uranium, and their order, may be quite different, or they may vanish.", "r²SCAN puts the filled 5f levels of uranium too high and the empty ones too low, so the real gap may be much wider than r²SCAN's.", "With spin–orbit coupling a gap in r²SCAN+rVV10 is usually too narrow, so it needn't be nearer the real one than the gap without.", "r²SCAN+rVV10 can choose the wrong magnetic order, or give one to a crystal that really has none."], "caution": "The crystal's structure or ground state is in some doubt; see the notes after the results.", "values": {"sites": {"Ba": {"Vzz_1e21_V_per_m2": -4.5, "asymmetry": 0.25, "isotope": "137Ba", "quadrupole_coupling_size_MHz": 25.7, "highest_NQR_line_MHz": 13.0}, "Bi": {"Vzz_1e21_V_per_m2": 4.98, "asymmetry": 0.63, "Vzz_axis": "towards a neighbouring Se", "isotope": "209Bi", "quadrupole_coupling_size_MHz": 50.8, "highest_NQR_line_MHz": 8.19}, "U": {"Vzz_1e21_V_per_m2": null}, "Se1": {"Vzz_1e21_V_per_m2": 12.6, "asymmetry": 0.33}, "Se2": {"Vzz_1e21_V_per_m2": 12.9, "asymmetry": 0.34}, "Se3": {"Vzz_1e21_V_per_m2": 13.0, "asymmetry": 0.17}}}, "structure": {"cell": {"a": 7.348, "b": 7.891, "c": 12.972, "beta": 124.03}, "sites": [["Ba", "4e", 0.2202, 0.0844, 0.7492], ["Bi", "2a", 0, 0, 0], ["U", "2d", 0.5, 0, 0.5], ["Se", "4e", 0.1454, 0.185, 0.4521], ["Se", "4e", 0.2713, 0.7006, 0.4489], ["Se", "4e", 0.3581, 0.0198, 0.2567]], "relaxed_in": "r²SCAN+rVV10", "starting_structure": "a calculated one from the Alexandria database"}, "ground_state": {"method": "r²SCAN+rVV10", "program": "dft", "energy_above_hull_meV_per_atom": 6, "magnetic_order": "antiferromagnetic"}, "notes_on_the_results": {"notes": ["In 10²¹ V/m², Vzz comes out as +6.21 (asymmetry 0.32) at U. That isn't given as a value, since the f shell may be partly filled, and this calculation can't be relied on for which of its orbitals are filled.", "By Löwdin's projections, Bi's p orbital along the axis of Vzz holds 0.74 electrons, and the two across it 0.75 each on average. These counts move charge from anions to cations, so they compare only between sites with like neighbours, and to about 0.03 electron. In our tests an imbalance of under 0.2 electron followed the gradient poorly.", "The remaining notes are on the crystal's structure and ground state.", "The ground state's band edges weren't searched for again with spin–orbit coupling, so its gap with that may be too wide."]}, "run_times": {"this_property": ["r²SCAN+rVV10 single point with electric field gradients (40 atoms, 32 k-points, spin-polarised, 800 eV cutoff): 6.6 min on 32 vCPUs (Intel Xeon).", "r²SCAN+rVV10 single point (40 atoms, 32 k-points, spin-polarised): 3.4 min on 16 vCPUs (Intel Xeon).", "Together these used 4.4 vCPU-hours."]}}